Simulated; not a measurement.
{"formula": "ZrC", "space_group": "Fm-3m", "property": "the elastic constants, and the bulk, shear and Young's moduli", "method": {"name": "small strains, starting from the crystal as relaxed in LAK", "program": "VASP 6.6.1", "run_in": "LAK", "as_run": ["VASP strained the relaxed crystal, in LAK."], "in_general": "The cell is strained slightly along each independent direction, its atoms are relaxed, and the elastic constants are read from the stresses, in the ground state's own method and magnetic order. The moduli are Hill's means for a dense polycrystal at 0 K. They say how a perfect crystal gives at first, and nothing of when it yields or breaks. Our DFT code, VASP or ABINIT gives the forces and stresses, and our own scripts fit the constants to them. Outside our DFT code they also relax the atoms, and they correct VASP's stress for its cutoff."}, "notes": ["VASP strained the relaxed crystal, in LAK."], "structure": {"cell": {"a": 4.746}, "sites": [["Zr", "4a", 0, 0, 0], ["C", "4b", 0.5, 0.5, 0.5]], "relaxed_in": "LAK", "starting_structure": "a measured one from the Crystallography Open Database"}, "values": {"bulk_modulus_in_GPa": 224, "shear_modulus_in_GPa": 170, "Young's_modulus_in_GPa": 407}, "notes_on_the_results": {"notes": ["Elastic constants in GPa (atoms relaxed under strains of about 2%): C₁₁ = 460, C₁₂ = 106, C₄₄ = 165.", "A polycrystal, by Hill's mean: bulk modulus 224 GPa, shear modulus 170 GPa, Young's modulus 407 GPa, Poisson's ratio 0.20."]}, "run_times": {"this_calculation": ["The learned potential PET-OMat, finite-difference Hessian to precondition DFT's relaxation, 2 runs (2 atoms): 1 s each on 4 vCPUs (AMD EPYC).", "VASP, LAK relaxation in a fixed cell for the elastic constants, 2 runs (2 atoms, 24×24×24 k-mesh, 1 step): 95 s to 2.9 min each on 16 vCPUs.", "Together these used 72 vCPU-minutes."]}}